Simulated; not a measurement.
{"formula": "Rb2CoF4", "space_group": "I4/mmm", "property": "surface energy and band edges", "of": {"face": "(1 0 0)", "termination": "Rb2CoF4, with Rb2CoF4 at 2.07 Å beneath it as cut"}, "method": {"name": "r²SCAN+U (U = 2.3 eV on Co) on a slab, with HSE06 for the band edges that are marked so", "program": "dft", "known_error": "Magnets with a gap are untested, and on ten faces of other crystals ionisation energies were on average 0.8 eV too low in r²SCAN and 0.4 eV off in HSE06, and up to 1.7 and 1.1 too low. No slab in those tests had a U."}, "notes": ["The slab was started in the crystal's magnetic order, and no other was tried at the face.", "The band edges are the crystal's own, and leave out the face's states in the gap.", "The moments are sizes, for each element's outermost atoms, however deep those lie. Each is within a sphere whose radius is about 0.4 of its atom's shortest bond, so a change in that bond at the face changes the value by that alone.", "The cut breaks 21.1 Rb–F (2.88 to 2.94 Å) and 3.5 Co–F (2.07 Å) bonds per nm², for the two new faces together.", "In the slab's middle, the orbitals that have a U started from the crystal's own filling. Near its faces they went on from a thinner slab's, which had started from that too. The free atoms were slightly shaken. The outer ions' other fillings weren't searched, and one may lie lower.", "The slab is bare and stoichiometric. A learned potential (PET-OMat) chose its cut and starting positions, from which r²SCAN+U relaxed it, with its middle held. A reconstruction may have been missed.", "The remaining notes are on the crystal's structure and ground state.", "In our tests on five chlorides and bromides, the gap in r²SCAN with a U was up to 1.5 eV too narrow. We have tested no fluoride, whose gap may be several eV too narrow.", "r²SCAN+U can choose the wrong magnetic order, or give one to a crystal that really has none."], "caution": "Some of these results are doubtful; see the notes after them.", "structure": {"cell": {"a": 4.137, "c": 13.717}, "sites": [["Rb", "4e", 0, 0, 0.3539], ["Co", "2a", 0, 0, 0], ["F", "4c", 0, 0.5, 0], ["F", "4e", 0, 0, 0.148]], "relaxed_in": "r²SCAN+U (U = 2.3 eV on Co)", "starting_structure": "a calculated one from the Materials Project", "slab": {"atoms": 112, "thickness_A": 16.5, "surface_cell": {"a": 8.27, "b": 13.72, "gamma": 90.0}}}, "values": {"surface_energy_J_per_m2": 0.43, "ionisation_energy_eV": 4.9, "electron_affinity_eV": 1.01, "ionisation_energy_hse06_eV": 5.4, "electron_affinity_hse06_eV": 0.32, "gap_at_face_eV": 3.79, "filled_surface_states_above_valence_top_eV": 0.11, "tensile_surface_stress_averaged_over_directions_N_per_m": 0.7, "outer_atoms_move_out_from_slab_middle_A": {"F": -0.02, "Rb": -0.07, "Co": -0.07}, "moment_within_spheres_of_topmost_atoms_μB": {"Co": 2.57}, "their_moment_within_spheres_in_the_crystal_μB": {"Co": 2.63}}, "ground_state": {"method": "r²SCAN+U", "program": "dft", "energy_above_hull_meV_per_atom": 0, "magnetic_order": "antiferromagnetic"}, "notes_on_the_results": {"notes": ["In HSE06 the crystal and the slab may have their open shells in different states, so its band edges are less sure."]}, "run_times": {"this_property": ["The learned potential PET-OMat, first guess at the structure, which DFT may not use (14 atoms): 11 s on 4 vCPUs (AMD EPYC).", "The learned potential PET-OMat, screening and relaxations of candidate slabs, 4 runs: from 32 s (at most 96 atoms, 1 face) to 4.5 min (at most 96 atoms, 12 faces) on 16 vCPUs (Intel Xeon), summing to 8.2 min.", "r²SCAN+U relaxation in a fixed cell, 9 runs (spin-polarised): from 41 s (14 atoms, 72 k-points, 5 steps) to 11 min (112 atoms, 4 k-points, cell with vacuum, 5 steps) on 16 vCPUs (Intel Xeon), summing to 27 min.", "r²SCAN+U single point, 3 runs (14 atoms, spin-polarised): from 27 s (72 k-points) to 31 s (4×4×4 k-mesh) on 4 vCPUs (Intel Xeon), summing to 86 s.", "r²SCAN+U single point, 9 runs (spin-polarised, cell with vacuum): from 28 s (28 atoms, 9 k-points) to 4.9 min (112 atoms, 6 k-points) on 16 vCPUs (Intel Xeon), summing to 18 min.", "r²SCAN+U single point with band energies, 3 runs (spin-polarised, cell with vacuum): from 3.6 min (42 atoms, 16 k-points, bands at 38 k-points) to 11 min (112 atoms, 6 k-points, bands at 17 k-points) on 16 vCPUs (Intel Xeon), summing to 20 min.", "r²SCAN+U single point with band energies, 2 runs (14 atoms, bands at 1 k-point, spin-polarised): 16 s (24 k-points) and 17 s (30 k-points) on 4 vCPUs (Intel Xeon).", "HSE06 single point with band energies (14 atoms, 24 k-points, bands at 3 k-points, spin-polarised): 37 s on 16 vCPUs (Intel Xeon).", "HSE06 single point, 2 runs (spin-polarised, cell with vacuum): 1.7 h (28 atoms, 9 k-points) and 2.1 h (42 atoms, 6 k-points) on 16 vCPUs (Intel Xeon).", "HSE06 single point (70 atoms, 2 k-points, spin-polarised, cell with vacuum): 1.9 h on 32 vCPUs (Intel Xeon).", "Together these used 140 vCPU-hours.", "These runs were for 3 cuts of its faces together."]}}